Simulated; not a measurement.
{"formula": "Mg5Zr3", "space_group": "Cmmm", "property": "electric field gradients and quadrupole couplings", "method": {"name": "r²SCAN", "program": "dft", "known_error": "In our tests on 74 crystals, none a known magnet or with a U, 83 quadrupole couplings lay typically 10% from the measured ones, but small ones can be far off, and in four salts with nearly degenerate d orbitals Fe's Mössbauer splittings were mostly 1.6 to 3 times too large."}, "notes": ["The gradients are for atoms at rest. Vzz is the tensor's principal value of largest size. A coupling is the size of eQVzz/h, for the isotope's tabulated quadrupole moment Q (Stone, IAEA, INDC(NDS)-0833, 2021). A site's number counts its element's sites in the structure's order.", "The gradients are those of the magnetic state, whose order, uneven filling of the orbitals or slight distortion can give a site a gradient or an asymmetry that the structure's symmetry forbids. Where it makes a site's atoms differ, the largest is given. An NQR line leaves out the hyperfine field of that order, which would split it.", "The remaining notes are on the crystal's structure and ground state.", "r²SCAN can give a metal moments that are too large, or that the real one lacks, and can choose the wrong order."], "caution": "Some of these results are doubtful; see the notes after them.", "structure": {"cell": {"a": 8.799, "b": 9.166, "c": 4.467}, "sites": [["Mg", "2a", 0, 0, 0], ["Mg", "4e", 0.25, 0.25, 0], ["Mg", "4j", 0, 0.2463, 0.5], ["Zr", "2b", 0.5, 0, 0], ["Zr", "4h", 0.2639, 0, 0.5]], "relaxed_in": "r²SCAN", "starting_structure": "a calculated one from the Alexandria database"}, "values": {"sites": {"Mg1": {"Vzz_1e21_V_per_m2": 1.23, "asymmetry": 0.21, "Vzz_axis": "along b", "isotope": "25Mg", "quadrupole_coupling_size_MHz": 5.9, "highest_NQR_line_MHz": 1.76}, "Mg2": {"Vzz_1e21_V_per_m2": 1.53, "asymmetry": 0.73, "Vzz_axis": "at 50° to its shortest bond (to Mg)", "isotope": "25Mg", "quadrupole_coupling_size_MHz": 7.35, "highest_NQR_line_MHz": 2.03}, "Mg3": {"Vzz_1e21_V_per_m2": -0.93, "asymmetry": 0.77, "Vzz_axis": "along b", "isotope": "25Mg", "quadrupole_coupling_size_MHz": 4.48, "highest_NQR_line_MHz": 1.23}, "Zr1": {"Vzz_1e21_V_per_m2": -2.0, "asymmetry": 0.42, "isotope": "91Zr", "quadrupole_coupling_size_MHz": 8.51, "highest_NQR_line_MHz": 2.47}, "Zr2": {"Vzz_1e21_V_per_m2": 1.65, "asymmetry": 0.82, "isotope": "91Zr", "quadrupole_coupling_size_MHz": 7.01, "highest_NQR_line_MHz": 1.91}}}, "ground_state": {"method": "r²SCAN", "program": "dft", "energy_above_hull_meV_per_atom": 81, "magnetic_order": "antiferromagnetic"}, "notes_on_the_results": {"notes": ["At Zr1 and Zr2, a coarser mesh of k-points may change the gradient by up to a quarter, or by 0.04 × 10²¹ V/m² where it is small.", "Where the asymmetry is near 1, Vzz's sign and axis say little.", "The remaining notes are on the crystal's structure and ground state.", "Another structure of this formula, one from Alexandria in space group P4/mmm, lies 62 meV per atom below the crystal."]}, "run_times": {"this_property": ["r²SCAN single point with electric field gradients, 2 runs (16 atoms, spin-polarised): 6.6 min (252 k-points) and 13 min (528 k-points) on 16 vCPUs (Intel Xeon)."]}}